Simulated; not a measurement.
{"step": "CH3* → CH2* + H*", "face": "PtSi(011)", "about": "Part of a network of reactions for the thermal atomic layer deposition of PtSi on itself. The slab was cut from the crystal at rev-vdW-DF2's lattice (a = 5.657, b = 3.626, c = 5.967 Å), and is 8.2 Å thick, with its lowest 50% of atoms held and Si outermost. In rev-vdW-DF2 it had the lowest surface energy of 37 endings of 9 low-index faces that aren't polar, each in its smallest cell, at chemical potentials midway between those of the film's equilibria with its two neighbouring solids. In rev-vdW-DF2's tests of this slab with Cl, CO and an adatom, a finer k-mesh than the energies' moved an energy of adsorption by up to 0.02 eV (1.4%), and more held layers by 0.11 eV (9.7%), where the percentages are of those energies' mean size.", "method": "Plane-wave PAW DFT in our DFT code. rev-vdW-DF2 made the structures and vibrations, from starts that learned potentials proposed, and r²SCAN+rVV10, optB88-vdW and RPBE are single points on those structures. optB88-vdW is close kin to rev-vdW-DF2, so their agreement shows little, and RPBE has no dispersion, so it binds large fragments too weakly. A star marks what is adsorbed. Each fragment is alone in its cell on a clean face, where a film that grows is crowded and rough. Energies are electronic, with no zero-point energy unless they say so. The slab is Pt48Si48, with its lowest 48 atoms held, in a cell of 1.58 nm² by 22.5 Å, with a dipole correction. Its k-mesh is 2×2 shifted for structures and 2×2 shifted for energies, which are extrapolated from a Gaussian smearing of 0.2 eV. Each energy had a search for lower electronic states. rev-vdW-DF2's also tested for a magnet, and the other methods have spin only where it found one. Wavenumbers are with the slab held still, so by the reduced mass the stretch of a bond to one of its atoms is too low, by up to about half where that atom is much the lighter. Reactants and products are each at their lowest found, and apart, from runs that aren't among those timed here. Atoms count as bonded within 1.22 times the sum of their covalent radii plus 0.1 Å, and hollows of different stacking aren't told apart.", "search": "The learned potential PET-MAD began 18 scans and 40 guesses with the bonds half made, and refined the lowest, which it also tried at 24 other places. Another learned potential climbed from 32 copies of the lowest tops. DFT tried 3 of the lowest paths, and a lower one may exist. Moves between sites and conformers are taken to be faster than the step. One calculator jumped between all these structures, which is the likely cause of any warning on its trajectory's energy.", "known_errors": ["Against 15 barriers of small molecules on Ru, Rh, Ir and NiAl, derived from measurements (three are those of functionals that match molecular beams, one of them RPBE), the mean absolute error was 0.41 eV (46% of the mean size) in rev-vdW-DF2, 0.50 (55%) in r²SCAN+rVV10, 0.35 (39%) in optB88-vdW and 0.16 (18%) in RPBE. On average rev-vdW-DF2 put the 7 from the gas 0.56 eV (77%) too low, the 5 splittings on the surface 0.29 eV (31%) too low and the 3 recombinations 0.28 eV (22%) too high. In rev-vdW-DF2, 29 differences between them of over 0.2 eV (0.87 on average) were 58% off, and 86% had the right sign. So rev-vdW-DF2 missed our pass mark (0.2 eV and 25%, with differences under 50% off and 85% right in sign). RPBE met it. Trends between faces are barely tested. No measured case had a halogen, a precursor or a large ligand, or was on Mo or a silicide.", "A random 162 steps were searched again on PET-MAD alone, about three times as hard and from another seed. In rev-vdW-DF2 its top was over 0.1 eV lower (about 14% of a typical barrier) in 24, and that much higher in 11. Only 10 of the lower ones were converged saddles that lead to the products, and those were at most 0.5 eV lower.", "As a test of the program alone, VASP made r²SCAN+rVV10 single points on the same structures for 1099 steps of smaller fragments without spin. Its barriers differed from our DFT code's by a mean 0.004 eV (0.6% of their mean size), and by at most 0.03."], "outcome": "The top is a saddle that was converged on DFT's forces, with a negative curvature along its mode. DFT relaxations from its two sides gave the structures before and after it. Those could stop at 0.05 eV/Å, so either may be a shelf and no true minimum.", "top_above_the_reactants_eV": {"rev-vdW-DF2": 1.88, "r²SCAN+rVV10": 2.0, "optB88-vdW": 1.95, "RPBE": 2.07, "range": "0.19 eV, 10% of their mean size (0.12 eV without RPBE)"}, "reaction_energy_eV": {"rev-vdW-DF2": 0.87, "r²SCAN+rVV10": 0.83, "optB88-vdW": 0.9, "RPBE": 1.0, "range": "0.17 eV, 19% of their mean size (0.07 eV without RPBE)", "signs": "agree"}, "rates": {"about": "By transition-state theory, at kT/h over the highest in free energy of the top and the two sides, with no tunnelling, diffusion or count of equivalent paths. Where two fragments meet, a constant is per site, and is to be multiplied by both coverages. The adsorbate's atoms vibrate harmonically on a rigid slab, with imaginary modes and those under 50 cm⁻¹ raised to that, which understates the entropy of what is loosely bound.", "°C": [200, 300, 400], "forward": {"rev-vdW-DF2_zero_point_change_to_the_top_eV": -0.12, "rev-vdW-DF2_prefactor_over_the_top_at_300_°C_per_s": "1.7e+12", "log10_rate_constant_per_s": {"rev-vdW-DF2": [-6.5, -3.2, -0.9], "r²SCAN+rVV10": [-7.8, -4.3, -1.8], "optB88-vdW": [-7.2, -3.8, -1.4], "RPBE": [-8.6, -4.9, -2.3], "range": [2.1, 1.7, 1.4], "range_without_RPBE": [1.3, 1.1, 0.9]}}, "backward": {"rev-vdW-DF2_zero_point_change_to_the_top_eV": -0.03, "rev-vdW-DF2_prefactor_over_the_top_at_300_°C_per_s": "8.7e+12", "log10_rate_constant_per_s": {"rev-vdW-DF2": [2.5, 4.3, 5.6], "r²SCAN+rVV10": [0.8, 2.9, 4.5], "optB88-vdW": [2.1, 4.0, 5.4], "RPBE": [1.8, 3.8, 5.2], "range": [1.7, 1.4, 1.1], "range_without_RPBE": [1.7, 1.4, 1.1]}}}, "in_rev-vdW-DF2": {"apart": {"CH3*": "C to 1 Si", "CH2*": "C to 1 Pt and 1 Si", "H*": "H to 1 Si"}, "along_the_path": {"before": {"eV_against_the_top_on_the_structures_mesh": -1.88, "parting_C1–H3_Å": 1.1, "bonded": "C to 1 Si"}, "top": {"eV_against_the_top_on_the_structures_mesh": 0.0, "parting_C1–H3_Å": 1.79, "bonded": "C to 1 Pt and 1 Si; H to 1 Pt"}, "after": {"eV_against_the_top_on_the_structures_mesh": -0.15, "parting_C1–H3_Å": 2.44, "bonded": "C to 1 Pt and 1 Si; H to 1 Pt"}}, "at_the_top": {"bonds_to_the_slab_Å": {"C1–Si(s)": [1.84], "C1–Pt(s)": [2.33], "H3–Pt(s)": [1.65]}, "own_bonds_Å": {"C1–H2": 1.09, "C1–H4": 1.09}, "bader_charge_e": -0.66, "bader_charges_e": {"C1": -0.81, "H2": 0.07, "H3": 0.01, "H4": 0.07}, "work_function_eV": {"clean": 5.07, "with_it": 4.84}, "d_band_centre_of_the_bonded_atoms_when_clean_eV": -3.52, "largest_move_of_a_slab_atom_Å": 0.26, "wavenumbers_cm-1": "680i 182 294 438 610 698 884 966 1333 1908 3010 3104", "structure_Å": "C1 0.00 0.00 1.25; H2 1.04 -0.16 1.56; H3 -0.13 -1.72 0.78; H4 -0.74 -0.16 2.04; Pt(s) -0.54 -1.15 -0.71; Si(s) -0.34 1.28 -0.02"}}, "run_times": ["a search for a fragment's poses with the learned potential PET-MAD (100 atoms): 195 s on 16 vCPUs (Intel Xeon).", "a search for a step's saddles with the learned potential PET-MAD (100 atoms): 1,669 s on 16 vCPUs (Intel Xeon).", "rev-vdW-DF2 search for a saddle and its ends in our DFT code, with the learned potential PET-MAD choosing the steps, 2 runs (100 atoms): 1,329 to 1,372 s each on 16 vCPUs (Intel Xeon).", "rev-vdW-DF2 relaxation of a slab in our DFT code (96 atoms): 43 s on 16 vCPUs (AMD EPYC).", "rev-vdW-DF2 single point on a slab in our DFT code, with a search for lower electronic states, 3 runs (96 to 100 atoms): 43 to 395 s each on 16 vCPUs (AMD EPYC).", "r²SCAN+rVV10 single point on a slab in our DFT code, with a search for lower electronic states, 2 runs (96 to 100 atoms): 152 to 204 s each on 16 vCPUs (AMD EPYC).", "optB88-vdW single point on a slab in our DFT code, with a search for lower electronic states, 2 runs (96 to 100 atoms): 42 to 54 s each on 16 vCPUs (AMD EPYC).", "RPBE single point on a slab in our DFT code, with a search for lower electronic states, 2 runs (96 to 100 atoms): 36 to 48 s each on 16 vCPUs (AMD EPYC, Intel Xeon).", "searches for saddles and their ends with a learned potential, and not DFT (100 atoms): 23 s on one shared H100.", "rev-vdW-DF2 force constants of an adsorbate by finite differences in our DFT code (100 atoms): 498 s on 16 vCPUs (AMD EPYC)."]}